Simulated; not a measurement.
{"formula": "Ca3Mn2O6", "space_group": "I4/mmm", "property": "relaxed structure and formation energy", "method": {"name": "r²SCAN+U (U = 1.7 eV on Mn)", "program": "dft", "known_error": "On oxides and halides with a U in our tests, it missed measured formation enthalpies by 0.03 eV per atom and volumes by 1% on average. Its competing phases and elements may have used any of our builds. Put on one zero, their energies agreed within 0.13 meV per atom in nine of ten, but about one magnetic run in fifty ended in another state."}, "notes": ["A learned potential took the relaxation's first steps, and DFT finished it. No distortion of lower symmetry was looked for, except any that an order of spins or orbitals brings, so the crystal may be unstable against one.", "The hull is built from a list of measured and predicted phases of these elements, in the same method. Most of those were relaxed by a learned potential and then loosely by DFT, which in a few left the potential's cell as it was.", "The energies of the metals with a U, and of O₂, F₂ and Cl₂, each have a shift that is fitted to measured formation enthalpies.", "A label such as Ca1 counts that element's sites, in the structure's order.", "The formation energy is relative to fcc Ca, Mn's fitted energy and O₂'s fitted energy.", "Its gap is called direct or indirect in the zone of the magnetic cell, which is twice as large as the crystal's primitive cell and folds its bands.", "In our tests on oxides, the gap in r²SCAN with a U missed measured ones by 0.5 eV on average, and was about as often too wide as too narrow.", "r²SCAN+U can choose the wrong magnetic order, or give one to a crystal that really has none."], "caution": "Some of these results are doubtful; see the notes after them.", "values": {"formation_energy_eV_per_atom": -2.706, "energy_above_hull_meV_per_atom": 62, "band_gap_eV": 1.37, "gap_is_direct": true, "least_direct_gap_eV": 1.37, "density_g_per_cm3": 4.06, "volume_Å3_per_atom": 12.14, "magnetic_order": "antiferromagnetic", "kind_of_order_is_decided_in_this_method": true, "net_moment_μB_per_formula_unit": 0.0, "dimensions_of_bonding": 3, "is_polar": false, "nearest_neighbours_Å": {"Mn–O": 1.88, "Ca–O": 2.22}, "neighbours": {"Ca1": "8 O at 2.43 Å [CaO₈ cube]", "Ca2": "9 O (1 at 2.22, 4 at 2.65 and 4 at 2.74 Å)", "Mn": "5 O (4 at 1.88 and 1 at 2.00 Å) [MnO₅ square pyramid]", "O1": "1 Mn at 2.00 Å and 5 Ca (1 at 2.22 and 4 at 2.65 Å)", "O2": "2 Mn at 1.88 Å (164° apart) and 4 Ca (2 at 2.43 and 2 at 2.74 Å)"}, "shortest_distances_of_other_pairs_Å": {"Ca–Mn": 3.16, "Ca–Ca": 3.55, "Mn–Mn": 3.62}, "lowest_mixture_of_other_formulas": [{"formula": "CaMn2O4", "space_group": "Pbcm", "share_of_atoms": 0.636, "formation_energy_eV_per_atom": -2.469}, {"formula": "CaO", "space_group": "Fm-3m", "share_of_atoms": 0.364, "formation_energy_eV_per_atom": -3.293, "structure_is_from": "the Materials Project"}], "energy_above_that_mixture_meV_per_atom": 62}, "structure": {"cell": {"a": 3.733, "c": 19.165}, "sites": [["Ca", "2a", 0, 0, 0], ["Ca", "4e", 0, 0, 0.1854], ["Mn", "4e", 0, 0, 0.4056], ["O", "4e", 0, 0, 0.3014], ["O", "8g", 0, 0.5, 0.0809]], "relaxed_in": "r²SCAN+U (U = 1.7 eV on Mn)", "before_relaxation": {"source": "a calculated one from the Alexandria database", "space_group": "I4/mmm", "cell": {"a": 3.802, "c": 19.52}, "sites": [["Ca", "2a", 0, 0, 0], ["Ca", "4e", 0, 0, 0.1859], ["Mn", "4e", 0, 0, 0.4031], ["O", "4e", 0, 0, 0.2999], ["O", "8g", 0, 0.5, 0.0799]]}}, "notes_on_the_results": {"notes": ["Through its 8 O, Ca1 shares faces with 2 Ca, edges with 4 Ca and 8 Mn, and corners with 8 Ca. Through its 9 O, Ca2 shares faces with 5 Ca and 4 Mn, edges with 4 Ca, and corners with 8 Ca and 1 Mn. Through its 5 O, Mn shares faces with 4 Ca, edges with 4 Ca, and corners with 1 Ca and 4 Mn (Mn–O–Mn 164°).", "Another structure of this formula, one built by analogy in space group R-3c, lies 52 meV per atom below the crystal. That structure has a formation energy of −2.758 eV per atom and 11.8 Å³ per atom, and is listed with 22 atoms in its primitive cell. On its own mesh of k-points, that structure's gap is 1.9 eV in r²SCAN+U (a full calculation may find another magnetic order, and a gap that differs by about 1 eV).", "Occupations of the d shells' natural orbitals, out of 1 for each spin, with U = 1.7 eV on Mn: Mn, majority 0.99 × 3, 0.94, 0.40 and minority 0.26, 0.20, 0.12, 0.11 × 2.", "The electrons with a U may settle in several states, and this is the lowest that a search found in this cell."]}, "run_times": {"relaxation_and_ground_state": ["The learned potential PET-OMat, first guess at the structure, which DFT may not use (11 atoms): 12 s on 4 vCPUs (AMD EPYC).", "r²SCAN+U single point, 9 runs (spin-polarised): from 9 s (11 atoms, 72 k-points) to 26 s (22 atoms, 100 k-points, light settings) on 4 vCPUs, summing to 2.4 min.", "r²SCAN+U single point, 6 runs (spin-polarised): from 8 s (22 atoms, 100 k-points, light settings) to 22 s (22 atoms, 189 k-points) on 16 vCPUs (AMD EPYC), summing to 75 s.", "r²SCAN+U search for the lowest filling of the orbitals, 2 runs (spin-polarised, light settings): 10 s (22 atoms, 15 k-points) and 17 s (11 atoms, 25 k-points) on 4 vCPUs (AMD EPYC).", "r²SCAN+U relaxation, 2 runs (spin-polarised): 13 s (22 atoms, 36 k-points, 6 steps) and 16 s (11 atoms, 288 k-points, 5 steps) on 16 vCPUs (AMD EPYC).", "r²SCAN+U single point with band energies, 2 runs (22 atoms, 189 k-points, spin-polarised): 24 s (bands at 20 k-points) and 27 s (bands at 74 k-points) on 16 vCPUs (AMD EPYC).", "Together these used 53 vCPU-minutes."]}}